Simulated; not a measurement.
{"formula": "CsCdPdF6", "space_group": "Imma", "property": "orbital make-up of the electronic states", "method": {"name": "r²SCAN, with Löwdin's projections of the states", "program": "our DFT code", "known_error": "In our tests on 61 crystals, our DFT code and VASP agreed within 0.05 eV on a centre and 1 point on a share nine times in ten, but another choice of orbitals often changes a share by 10 to 60% of itself, and typically moves a centre by 0.1 eV, or by 0.3 for an early metal's d and 0.7 for a metal's p."}, "notes": ["Our DFT code projects the states on free atoms' orbitals, made orthogonal by Löwdin's method, and our own script averages over energy, so counts and shares are approximate.", "A shell's centre is the mean energy of the middle 80% of its filled states, over all its element's atoms, and its marks are the means around their 10% and 90% points. Its count includes its share of the bonds, so a formally empty shell has one too.", "What a shell has below the lowest energy that is counted, as in the 2s bands of N, O and F, is left out, so its count can be short.", "In our tests against measurement (in arXiv:1505.05245 and arXiv:2007.11150), r²SCAN put the d states of Zn and Cd 1.6 to 3.2 eV too high.", "Energies are from the valence-band top, and states are counted down to −12 eV, or −17 for Cs 5p and Cd 4d. A shell may have gaps between its marks, so its centre is a mean and needn't be a level. Weight in a distant band can pull a mark far out, and the centre too.", "The shares of the highest filled and the lowest empty state are means over any states that are degenerate with them. Those within 0.3 eV can differ, since a flatter band nearby can outweigh that state.", "The rest of the states lies in shells that aren't named, such as most elements' outer s, or in no orbital, as between the atoms. Most metals' empty p shells aren't projected on, so their neighbours' counts and shares take in part of that weight.", "The empty d shell of Cs isn't projected on, so the other atoms' shares take in part of that weight.", "These states are calculated without spin–orbit coupling, which would split Cs 5p.", "The remaining notes are on the crystal's structure and ground state.", "r²SCAN can choose the wrong magnetic order, or give one to a crystal that really has none."], "caution": "The crystal's structure or ground state is in some doubt; see the notes after the results.", "structure": {"cell": {"a": 7.574, "b": 8.271, "c": 10.358}, "sites": [["Cs", "4e", 0, 0.25, 0.6452], ["Cd", "4c", 0.25, 0.25, 0.25], ["Pd", "4a", 0, 0, 0], ["F", "4e", 0, 0.25, 0.3494], ["F", "4e", 0, 0.25, 0.9642], ["F", "16j", 0.1839, 0.0263, 0.1313]], "relaxed_in": "r²SCAN", "starting_structure": "a calculated one from the Alexandria database"}, "values": {"filled_shells": {"Cs 5p": {"electrons_per_atom": 6.0, "centre_eV": -7.44, "lower_mark_eV": -7.7, "upper_mark_eV": -6.9}, "Cd 4d": {"electrons_per_atom": 9.9, "centre_eV": -7.25, "lower_mark_eV": -7.9, "upper_mark_eV": -4.8}, "Pd 4d": {"electrons_per_atom": 7.9, "centre_eV": -3.43, "lower_mark_eV": -6.7, "upper_mark_eV": -1.2}, "F 2p": {"electrons_per_atom": 5.7, "centre_eV": -4.4, "lower_mark_eV": -6.7, "upper_mark_eV": -2.7}}, "shares_within_0.3_eV_of_the_valence_band_top_percent": {"Pd 4d": 57, "F 2p": 38, "the rest": 5}, "shares_within_0.3_eV_of_the_conduction_band_bottom_percent": {"Pd 4d": 55, "F 2p": 38, "the rest": 6}, "shares_of_the_highest_filled_state_percent": {"Pd 4d": 54, "F 2p": 41, "the rest": 5}, "shares_of_the_lowest_empty_state_percent": {"Pd 4d": 58, "F 2p": 36, "Cd 4d": 1, "the rest": 6}}, "ground_state": {"method": "r²SCAN", "program": "our DFT code", "energy_above_hull_meV_per_atom": 43, "magnetic_order": "antiferromagnetic"}, "notes_on_the_results": {"notes": ["The highest energy at which Cs 5p holds most of the states is −7.30 eV, with no empty range between that and the next filled states.", "The remaining notes are on the crystal's structure and ground state.", "Without a U, the gap in r²SCAN of a compound with moments on an open d shell can be several times too narrow."]}, "run_times": {"this_property": ["Our DFT code, r²SCAN single point with density of states (36 atoms, 48 k-points, 336-point k-mesh for the density of states, spin-polarised): 4.0 min on 16 vCPUs (Intel Xeon)."]}}